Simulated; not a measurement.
{"formula": "C14H14Cl2N4Zn", "space_group": "P2_1", "property": "effective masses", "method": {"name": "r²SCAN+rVV10 without spin–orbit coupling or phonons, as the bare bands' conductivity masses, averaged over each edge's carriers at 300 K", "program": "The DFT code and BoltzTraP2 26.3.1"}, "notes": ["A carrier's mass is the harmonic mean over directions.", "The distance to the next band is the least at one k-point, among the states within 0.1 eV of the edge.", "A density-of-states mass gives the effective density of states at 300 K, and can lie under the conductivity mass where a band isn't parabolic.", "Coordinates of k are in the reciprocal axes of the conventional cell.", "The remaining notes are on the crystal's structure and ground state.", "The gap in r²SCAN+rVV10 is typically 20 to 30% too narrow, by our tests."], "caution": "Some of these results are doubtful; see the notes after them.", "structure": {"cell": {"a": 7.494, "b": 10.89, "c": 8.915, "beta": 96.53}, "sites": [["Zn", "2a", 0.1918, -0.0004, 0.2996], ["C", "2a", 0.0547, 0.279, 0.7532], ["C", "2a", 0.1445, 0.4775, 0.231], ["C", "2a", 0.1459, 0.5524, 0.9638], ["C", "2a", 0.1966, 0.489, 0.3849], ["C", "2a", 0.1981, 0.2351, 0.8521], ["C", "2a", 0.2101, 0.5586, 0.1296], ["C", "2a", 0.2469, 0.3323, 0.9476], ["C", "2a", 0.2565, 0.9563, 0.6284], ["C", "2a", 0.3122, 0.5824, 0.439], ["C", "2a", 0.3273, 0.6519, 0.1844], ["C", "2a", 0.3567, 0.8917, 0.7437], ["C", "2a", 0.3773, 0.6649, 0.3389], ["C", "2a", 0.4642, 0.814, 0.6701], ["C", "2a", 0.4993, 0.7681, 0.3993], ["N", "2a", 0.0173, 0.3952, 0.7871], ["N", "2a", 0.1361, 0.4266, 0.9069], ["N", "2a", 0.2977, 0.9198, 0.4933], ["N", "2a", 0.4265, 0.8333, 0.521], ["H", "2a", 0.0234, 0.7336, 0.3399], ["H", "2a", 0.0103, 0.5907, 0.9422], ["H", "2a", 0.0536, 0.404, 0.1908], ["H", "2a", 0.1459, 0.4246, 0.4624], ["H", "2a", 0.1576, 0.0275, 0.6334], ["H", "2a", 0.2329, 0.6058, 0.898], ["H", "2a", 0.2588, 0.1453, 0.8568], ["H", "2a", 0.3498, 0.5916, 0.5597], ["H", "2a", 0.353, 0.9025, 0.8636], ["H", "2a", 0.3508, 0.3415, 0.0406], ["H", "2a", 0.3772, 0.7167, 0.1064], ["H", "2a", 0.3694, 0.2335, 0.5529], ["H", "2a", 0.4352, 0.2473, 0.2887], ["H", "2a", 0.4805, 0.3343, 0.689], ["Cl", "2a", 0.0778, 0.1775, 0.3696], ["Cl", "2a", 0.3943, 0.0206, 0.1349]], "relaxed_in": "r²SCAN+rVV10", "starting_structure": "a measured one from the Crystallography Open Database"}, "values": {"electron_mass_mₑ": 5.3, "electron_masses_by_direction_mₑ": {"along b": 3.9, "at 2° from c": 5.5, "at 2° from the normal to the bc plane": 7.5}, "electron_density_of_states_mass_mₑ": 4.2, "effective_density_of_conduction_states_at_300_K_per_cm3": 2.2e+20, "conduction_bottom_at": "zone-boundary point k = (0.5, 0, −0.5)", "distance_to_the_next_conduction_band_eV": 0.0, "hole_mass_mₑ": 7.5, "hole_masses_by_direction_mₑ": {"along b": 6.0, "at 9° from the normal to the bc plane": 6.6, "at 9° from c": 12}, "hole_density_of_states_mass_mₑ": 8.1, "effective_density_of_valence_states_at_300_K_per_cm3": 5.8e+20, "valence_top_at": "near k = (0.38, 0, −0.3)", "distance_to_the_next_valence_band_eV": 0.0}, "ground_state": {"method": "r²SCAN+rVV10", "program": "dft", "energy_above_hull_meV_per_atom": 222, "magnetic_order": "none"}, "notes_on_the_results": {"on_the_method": {"known_error": "We have no test on bands as narrow as its electrons' and holes', whose masses depend strongly on the functional, and whose real carriers often hop as small polarons."}}, "run_times": {"this_property": ["r²SCAN+rVV10 single point with band energies, 6 runs (70 atoms, 16 k-points): from 15 s (bands at 1 k-point) to 2.7 min (bands at 320 k-points) on 16 vCPUs (AMD EPYC), summing to 11 min.", "BoltzTraP2, band interpolation and Boltzmann transport (70 atoms, 13 bands, 415 irreducible k-points): 5 s on 4 vCPUs (Intel Xeon).", "Together these used 2.9 vCPU-hours."]}}